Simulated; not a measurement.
{"formula": "Rb2Er2HfTe6", "space_group": "C2/m", "property": "effective masses", "method": {"name": "r²SCAN+rVV10 without spin–orbit coupling or phonons, as the bare bands' conductivity masses, averaged over each edge's carriers at 300 K", "program": "Our DFT code and BoltzTraP2 26.3.1", "known_error": "We have no test with 4f electrons in the core, and in our tests against HSE06 with spin–orbit coupling, r²SCAN's mean masses were 8% off for the electrons of 12 semiconductors and 13% off for the holes of nine, which were mostly too light."}, "notes": ["A carrier's mass is the harmonic mean over directions.", "The distance to the next band is the least at one k-point, among the states within 0.1 eV of the edge.", "Spin–orbit coupling on its heavy atoms can change the masses markedly.", "Real 4f levels, which are left out, can lie within the gap, and then take the place of a band edge.", "Coordinates of k are in the reciprocal axes of the conventional cell.", "The remaining notes are on the crystal's structure and ground state.", "Er is calculated as trivalent, with its 4f electrons held in the core, so their moment and levels are left out. Its PAW file is pslibrary's, regenerated with an added f projector that was set by agreement with VASP.", "Without spin–orbit coupling, a narrow gap in r²SCAN+rVV10 of a compound of Sb, Te, Hg or Tl can be too wide as well as too narrow.", "With spin–orbit coupling a gap in r²SCAN+rVV10 is usually too narrow, so it needn't be nearer the real one than the gap without.", "The ground state's values with spin–orbit coupling are our DFT code's without it, plus the changes that VASP finds in r²SCAN, since our DFT code can't add it with our PAW files that hold 4f electrons in the core."], "caution": "The crystal's structure or ground state is in some doubt; see the notes after the results.", "structure": {"cell": {"a": 7.43, "b": 12.837, "c": 8.996, "beta": 106.72}, "sites": [["Rb", "4g", 0, 0.1711, 0], ["Er", "4h", 0, 0.332, 0.5], ["Hf", "2c", 0, 0, 0.5], ["Te", "4i", 0.2535, 0, 0.3047], ["Te", "8j", 0.2303, 0.1581, 0.6974]], "relaxed_in": "r²SCAN+rVV10", "starting_structure": "a calculated one from the Alexandria database"}, "values": {"electron_mass_mₑ": 0.58, "electron_masses_by_direction_mₑ": {"along b": 0.35, "at 7° from a": 0.57, "at 7° from the normal to the ab plane": 1.7}, "electron_density_of_states_mass_mₑ": 1.2, "effective_density_of_conduction_states_at_300_K_per_cm3": 3.2e+19, "conduction_bottom_at": "zone-boundary point k = (0, 1, 0)", "distance_to_the_next_conduction_band_eV": 0.22, "hole_mass_mₑ": 0.44, "hole_masses_by_direction_mₑ": {"along b": 0.29, "along a": 0.31, "normal to the ab plane": 8.0}, "hole_density_of_states_mass_mₑ": 1.0, "effective_density_of_valence_states_at_300_K_per_cm3": 2.7e+19, "valence_top_at": "Γ", "distance_to_the_next_valence_band_eV": 0.0}, "ground_state": {"method": "r²SCAN+rVV10", "program": "our DFT code", "energy_above_hull_meV_per_atom": 19, "magnetic_order_without_4f_moments": "none"}, "notes_on_the_results": {"notes": ["The remaining notes are on the crystal's structure and ground state.", "The ground state's band edges weren't searched for again with spin–orbit coupling, so its gap with that may be too wide."]}, "run_times": {"this_property": ["Our DFT code, r²SCAN+rVV10 single point with band energies, 6 runs (11 atoms, 3×3×3 k-mesh): from 10 s (bands at 26 k-points) to 38 s (bands at 320 k-points) on 16 vCPUs (Intel Xeon), summing to 2.6 min.", "BoltzTraP2, band interpolation and Boltzmann transport (11 atoms, 5 bands, 596 irreducible k-points): 28 s on 4 vCPUs (Intel Xeon).", "Together these used 43 vCPU-minutes."]}}